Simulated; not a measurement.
{"formula": "TiV2Pt", "space_group": "P4_2/mmc", "property": "Bader charges", "method": {"name": "r²SCAN, with Bader's analysis of the density", "program": "our DFT code", "known_error": "In our tests on over 100 crystals, our DFT code's and VASP's mean charges of an element differed by 0.01 e in the median, and by about 0.3 e at most, in perchlorates, where our DFT code's match a calculation with all the electrons."}, "notes": ["A Bader charge is not an oxidation state: in a salt it's usually smaller, and in an alloy it also counts how the atoms share the space.", "Our own script averages the atoms' charges, and gives any maximum of the density on a bond between two like atoms of a non-metal or metalloid to those atoms.", "Electrons between the atoms, as in an electride, count as an atom's unless the density has a maximum there.", "The values leave out spin–orbit coupling."], "caution": "The crystal's structure or ground state is in some doubt; see the notes after the results.", "structure": {"cell": {"a": 4.852, "c": 4.888}, "sites": [["Ti", "2e", 0, 0, 0.25], ["V", "4k", 0.2508, 0.5, 0.5], ["Pt", "2c", 0, 0.5, 0]], "relaxed_in": "r²SCAN", "starting_structure": "a calculated one from the Open Quantum Materials Database"}, "values": {"mean_charges_e": {"Ti": 1.09, "V": 0.68, "Pt": -2.44}, "mean_basin_volumes_Å3": {"Ti": 10.4, "V": 11.6, "Pt": 24.0}}, "ground_state": {"method": "r²SCAN", "program": "our DFT code", "energy_above_hull_meV_per_atom": 16, "magnetic_order": "antiferromagnetic"}, "notes_on_the_results": {"notes": ["The remaining notes are on the crystal's structure and ground state.", "Another structure of this formula, one from OQMD in space group Ama2, lies 8 meV per atom below the crystal.", "DFT often gives a metal weak moments that the real one lacks, so this one's may not be real."]}, "run_times": {"this_property": ["Our DFT code, r²SCAN single point with Bader charges (8 atoms, 686 k-points, spin-polarised): 72 s on 16 vCPUs (AMD EPYC)."]}}